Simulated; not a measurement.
{"formula": "Sc5RuAg4", "space_group": "P4/mmm", "property": "Bader charges", "method": {"name": "r²SCAN, with Bader's analysis of the density", "program": "our DFT code", "known_error": "In our tests on over 100 crystals, our DFT code's and VASP's mean charges of an element differed by 0.01 e in the median, and by about 0.3 e at most, in perchlorates, where our DFT code's match a calculation with all the electrons."}, "notes": ["Sites are numbered by element in the order of the structure's list, and are given only where an element's atoms differ by 0.05 e or more.", "A Bader charge is not an oxidation state: in a salt it's usually smaller, and in an alloy it also counts how the atoms share the space.", "Our own script averages the atoms' charges, and gives any maximum of the density on a bond between two like atoms of a non-metal or metalloid to those atoms.", "Electrons between the atoms, as in an electride, count as an atom's unless the density has a maximum there."], "structure": {"cell": {"a": 3.312, "c": 17.437}, "sites": [["Sc", "1a", 0, 0, 0], ["Sc", "2g", 0, 0, 0.205], ["Sc", "2g", 0, 0, 0.4133], ["Ru", "1d", 0.5, 0.5, 0.5], ["Ag", "2h", 0.5, 0.5, 0.1014], ["Ag", "2h", 0.5, 0.5, 0.3079]], "relaxed_in": "r²SCAN", "starting_structure": "a calculated one from the Alexandria database"}, "values": {"mean_charges_e": {"Sc": 1.53, "Ru": -1.85, "Ag": -1.45}, "charges_of_unlike_sites_e": {"Ag1": -1.53, "Ag2": -1.37}, "mean_basin_volumes_Å3": {"Sc": 11.7, "Ru": 25.5, "Ag": 26.9}}, "ground_state": {"method": "r²SCAN", "program": "our DFT code", "energy_above_hull_meV_per_atom": 10, "magnetic_order": "none"}, "run_times": {"this_property": ["Our DFT code, r²SCAN single point with Bader charges (10 atoms, 484 k-points): 29 s on 4 vCPUs (AMD EPYC)."]}}